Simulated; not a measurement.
{"formula": "GaCrRuO6", "space_group": "P4_2nm", "property": "band gap and magnetic moments under pressure", "method": {"name": "r²SCAN+U (U = 1 eV on Cr), from cells of slightly less and more volume with the shape and atoms relaxed, at 0 K", "program": "dft", "known_error": "In our tests of r²SCAN on nine mostly stiff crystals without moments, the gap's dE/d ln V was on average 1.0 eV from the measured one and its dE/dP 7 meV per GPa, though a soft crystal's error per GPa can be many times that, and those tests say nothing of a magnet's slopes."}, "notes": ["The remaining notes are on the crystal's structure and ground state.", "r²SCAN+U can choose the wrong magnetic order, or give one to a crystal that really has none."], "caution": "The crystal's structure or ground state is in some doubt; see the notes after the results.", "values": {"gap_slope_with_pressure_meV_per_GPa": 7.7, "gap_slope_with_log_volume_eV": -1.83, "least_direct_gap_slope_with_log_volume_eV": -2.23, "log_moment_slope_with_log_volume": 0.42, "hydrostatic_bulk_modulus_GPa": 237}, "structure": {"cell": {"a": 4.501, "c": 8.895}, "sites": [["Ga", "2a", 0, 0, 0], ["Cr", "2a", 0, 0, 0.3296], ["Ru", "2a", 0, 0, 0.6643], ["O", "4c", 0.1936, 0.1936, 0.4983], ["O", "4c", 0.2014, 0.2014, 0.8298], ["O", "4c", 0.1962, 0.1962, 0.1686]], "relaxed_in": "r²SCAN+U (U = 1 eV on Cr)", "starting_structure": "a calculated one from the Alexandria database"}, "ground_state": {"method": "r²SCAN+U", "program": "dft", "energy_above_hull_meV_per_atom": 26, "band_gap_eV": 0.44, "magnetic_order": "antiferromagnetic"}, "notes_on_the_results": {"notes": ["With 2% less and more volume (steps of 0.02 in ln V), and the shape and atoms relaxed, in the same magnetic order, the pressure changes by +4.98 and −4.51 GPa, which is a bulk modulus of 237 GPa. Each 1% of volume changes a by 0.38% and c by 0.24%.", "The r²SCAN+U gap changes by +35 meV when squeezed and by −38 meV when stretched, so dE/d ln V is −1.83 eV and dE/dP is 7.7 meV per GPa.", "The least direct gap changes by +42 meV when squeezed and by −48 meV when stretched, so its dE/d ln V is −2.23 eV and its dE/dP is 9.4 meV per GPa.", "The integral of the spin density's size, which is 0.54 μB per atom, changes by −0.83% when squeezed and by +0.85% when stretched, so d ln m/d ln V is 0.42.", "The remaining notes are on the crystal's structure and ground state.", "The crystal has moments on Ru, which has no U, and in our tests on such compounds the gap in r²SCAN+U was typically a third of HSE06's.", "The ground state leaves out spin–orbit coupling, which is strong on Ru, and can change or remove the moments, and with them the order and any gap."]}, "run_times": {"this_property": ["r²SCAN+U relaxation in a fixed cell, 5 runs (36 atoms, 147 k-points, spin-polarised): from 25 s (2 steps) to 91 s (3 steps) on 16 vCPUs, summing to 3.9 min.", "r²SCAN+U single point with band energies, 3 runs (36 atoms, 147 k-points, bands at 34 k-points, spin-polarised): 33 to 51 s each on 16 vCPUs, summing to 2.0 min.", "Together these used 95 vCPU-minutes."]}}